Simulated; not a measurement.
{"formula": "C7H9CuNO7P2", "space_group": "P-1", "property": "orbital make-up of the electronic states", "method": {"name": "r²SCAN+rVV10, with Löwdin's projections of the states", "program": "our DFT code", "known_error": "In our tests on 61 crystals, our DFT code and VASP agreed within 0.05 eV on a centre and 1 point on a share nine times in ten, but another choice of orbitals often changes a share by 10 to 60% of itself, and typically moves a centre by 0.1 eV, or by 0.3 for an early metal's d and 0.7 for a metal's p."}, "notes": ["Our DFT code projects the states on free atoms' orbitals, made orthogonal by Löwdin's method, and our own script averages over energy, so counts and shares are approximate.", "A shell's centre is the mean energy of the middle 80% of its filled states, over all its element's atoms, and its marks are the means around their 10% and 90% points. Its count includes its share of the bonds, so a formally empty shell has one too.", "Energies are from the valence-band top, and states are counted down to −12 eV. A shell may have gaps between its marks, so its centre is a mean and needn't be a level. Weight in a distant band can pull a mark far out, and the centre too.", "The shares of the highest filled and the lowest empty state are means over any states that are degenerate with them. Those within 0.3 eV can differ, since a flatter band nearby can outweigh that state.", "The rest of the states lies in shells that aren't named, such as most elements' outer s, or in no orbital, as between the atoms. Most metals' empty p shells aren't projected on, so their neighbours' counts and shares take in part of that weight.", "The remaining notes are on the crystal's structure and ground state.", "r²SCAN binds monovalent Cu in oxides too weakly against divalent Cu and the metal, by about 0.1 eV for each Cu atom in our test against measurement. So it makes Cu₂O unstable against CuO and Cu, though the real one is stable.", "Without a U, the gap in r²SCAN+rVV10 of a compound with moments on an open d shell can be several times too narrow.", "r²SCAN+rVV10 can choose the wrong magnetic order, or give one to a crystal that really has none."], "caution": "Some of these results are doubtful; see the notes after them.", "values": {"filled_shells": {"N 2p": {"electrons_per_atom": 3.4, "centre_eV": -7.01, "lower_mark_eV": -11.2, "upper_mark_eV": -2.7}, "H 1s": {"electrons_per_atom": 0.6, "centre_eV": -6.26, "lower_mark_eV": -10.3, "upper_mark_eV": -3.3}, "Cu 3d": {"electrons_per_atom": 9.2, "centre_eV": -1.96, "lower_mark_eV": -4.5, "upper_mark_eV": -0.5}, "C 2p": {"electrons_per_atom": 2.8, "centre_eV": -5.12, "lower_mark_eV": -9.7, "upper_mark_eV": -1.6}, "P 3p": {"electrons_per_atom": 1.3, "centre_eV": -5.69, "lower_mark_eV": -9.4, "upper_mark_eV": -2.1}, "O 2p": {"electrons_per_atom": 5.0, "centre_eV": -3.51, "lower_mark_eV": -7.5, "upper_mark_eV": -0.8}}, "shares_within_0.3_eV_of_the_valence_band_top_percent": {"O 2p": 59, "Cu 3d": 21, "C 2p": 12, "P 3p": 2, "H 1s": 1, "the rest": 6}, "shares_within_0.3_eV_of_the_conduction_band_bottom_percent": {"Cu 3d": 63, "O 2p": 31, "P 3p": 2, "the rest": 5}, "shares_of_the_highest_filled_state_percent": {"O 2p": 63, "C 2p": 17, "Cu 3d": 11, "P 3p": 3, "H 1s": 1, "the rest": 6}, "shares_of_the_lowest_empty_state_percent": {"Cu 3d": 63, "O 2p": 30, "P 3p": 2, "the rest": 5}}, "structure": {"cell": {"a": 5.36, "b": 9.699, "c": 10.448, "alpha": 108.72, "beta": 100.15, "gamma": 101.27}, "sites": [["N", "2i", 0.0576, 0.1523, 0.2098], ["H", "2i", -0.0061, 0.9451, 0.7706], ["H", "2i", 0.0842, 0.5164, 0.7159], ["H", "2i", 0.0778, 0.602, 0.1394], ["H", "2i", 0.1332, 0.2406, 0.7713], ["H", "2i", 0.1991, 0.7641, 0.681], ["H", "2i", 0.2852, 0.5355, 0.0343], ["H", "2i", 0.3137, 0.0719, 0.0966], ["H", "2i", 0.2825, 0.4194, 0.4794], ["H", "2i", 0.4513, 0.3095, 0.0535], ["Cu", "2i", 0.2392, 0.9357, 0.4908], ["C", "2i", 0.0116, 0.3966, 0.2435], ["C", "2i", 0.0566, 0.7381, 0.7372], ["C", "2i", 0.1969, 0.4184, 0.1678], ["C", "2i", 0.2367, 0.1683, 0.1367], ["C", "2i", 0.2529, 0.5612, 0.1388], ["C", "2i", 0.3105, 0.3018, 0.1151], ["C", "2i", 0.4929, 0.6929, 0.2347], ["P", "2i", 0.4168, 0.8682, 0.2196], ["P", "2i", 0.4315, 0.2749, 0.5795], ["O", "2i", 0.1872, 0.1407, 0.5073], ["O", "2i", 0.1865, 0.8861, 0.291], ["O", "2i", 0.2823, 0.3322, 0.8143], ["O", "2i", 0.3321, 1.0038, 0.6919], ["O", "2i", 0.3316, 0.7436, 0.4783], ["O", "2i", 0.3451, 0.849, 0.0696], ["O", "2i", 0.3578, 0.4239, 0.5727]], "relaxed_in": "r²SCAN+rVV10", "starting_structure": "a measured one from the Crystallography Open Database"}, "ground_state": {"method": "r²SCAN+rVV10", "program": "our DFT code", "energy_above_hull_meV_per_atom": 208, "magnetic_order": "antiferromagnetic"}, "notes_on_the_results": {"notes": ["What a shell has below the lowest energy that is counted, as in the 2s bands of N, O and F, is left out, so its count can be short. That limit may run through a band here, so the marks and centres of N 2p and H 1s may depend on it.", "The remaining notes are on the crystal's structure and ground state.", "The crystal's relaxation moved far from the starting structure.", "Its cell's c ends 6% longer than in the measured structure from which it began, which is beyond the usual error."]}, "run_times": {"this_property": ["Our DFT code, r²SCAN+rVV10 single point with density of states (54 atoms, 45 k-points, 462-point k-mesh for the density of states, spin-polarised): 11 min on 16 vCPUs (AMD EPYC)."]}}